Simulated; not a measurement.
{"formula": "Ca(H2PO4)2·H2O", "space_group": "P-1", "property": "band gap", "method": {"name": "HSE06, without phonons or spin–orbit coupling, but for the values that name the coupling", "program": "dft"}, "notes": ["Coordinates of k are in the reciprocal axes of the conventional cell."], "values": {"band_gap_eV": 7.54, "gap_type": "indirect", "valence_top_at": "zone-boundary point k = (0, 0.5, 0)", "conduction_bottom_at": "Γ", "least_direct_gap_eV": 7.58, "least_direct_gap_at": "Γ", "band_gap_with_spin_orbit_eV": 7.53}, "structure": {"cell": {"a": 5.582, "b": 6.139, "c": 11.851, "alpha": 93.12, "beta": 96.38, "gamma": 114.05}, "sites": [["Ca", "2i", 0.0388, 0.2746, 0.1035], ["H", "2i", 0.0462, 0.2147, 0.4922], ["H", "2i", 0.0494, 0.639, 0.3079], ["H", "2i", 0.1611, 0.618, 0.6948], ["H", "2i", 0.3105, 0.4338, 0.7927], ["H", "2i", 0.3416, 0.7928, 0.522], ["H", "2i", 0.4363, 0.0452, 0.1954], ["P", "2i", 0.2708, 0.1136, 0.3738], ["P", "2i", 0.4692, 0.2226, 0.902], ["O", "2i", 0.0698, 0.5015, 0.7458], ["O", "2i", 0.1504, 0.2763, 0.4288], ["O", "2i", 0.1735, 0.8716, 0.4216], ["O", "2i", 0.2143, 0.0984, 0.2456], ["O", "2i", 0.2384, 0.1593, 0.9671], ["O", "2i", 0.253, 0.6718, 0.0348], ["O", "2i", 0.4061, 0.9779, 0.8281], ["O", "2i", 0.4178, 0.7538, 0.594], ["O", "2i", 0.4787, 0.4153, 0.817]], "relaxed_in": "r²SCAN+rVV10", "starting_structure": "a measured one from the Crystallography Open Database"}, "ground_state": {"method": "r²SCAN+rVV10", "program": "dft", "energy_above_hull_meV_per_atom": 0, "band_gap_eV": 6.2, "magnetic_order": "none"}, "notes_on_the_results": {"notes": ["The gap with spin–orbit coupling is HSE06's, less the 0.01 eV that the coupling takes from the gap in r²SCAN on this structure."], "on_the_method": {"known_error": "In our tests on 19 crystals other than halides to which it gave over 6 eV, HSE06 missed the measured gap, mostly an edge of absorption, by 0.65 eV on average, and was usually too narrow."}}, "run_times": {"this_property": ["HSE06 single point with band energies (36 atoms, 18 k-points, bands at 6 k-points): 26 s on 16 vCPUs (AMD EPYC).", "r²SCAN single point, 2 runs (36 atoms): 8 s (30 k-points) and 12 s (120 k-points) on 16 vCPUs (AMD EPYC).", "r²SCAN single point with band energies, 2 runs (36 atoms, 30 k-points): 6 s (bands at 15 k-points) and 20 s (bands at 111 k-points) on 16 vCPUs (AMD EPYC).", "r²SCAN+SOC single point with band energies (36 atoms, 30 k-points, with a search for the band edges over many further k-points): 23 s on 16 vCPUs (AMD EPYC).", "Together these used 25 vCPU-minutes.", "Of these, the runs added for a study of the band edges with spin–orbit coupling (methods run: r²SCAN, r²SCAN+SOC) used 18 vCPU-minutes.", "A calculation may also rest on runs that weren't added for it."]}}